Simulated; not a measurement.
{"material": "amorphous SiO₂/largely crystalline HfO₂ with an oxide layer of 75% Ti and 25% Ho", "family": "dipole layers between amorphous silica and largely crystalline hafnia", "design": {"dopant": "Ho", "codopant": "Ti", "share": 75}, "added_cations_1e14_per_cm2": {"Ho": 1.81, "Ti": 5.44}, "method": "Learned potentials made this structure. NEP89 quenched the two films, and PET-MAD relaxed them, and then, with every mass set to 25 u, melted the middle of the stack at 5000 K, held it at 3200 K for 4.5 ps, cooled it to 1400 K in 9 ps and then to 100 K, and relaxed it. r²SCAN in our DFT code at 500 eV (PAW, Γ point, dipole correction) then relaxed it for up to 12 steps, towards 0.12 eV/Å. Atoms tagged 0 stayed where the potentials put them, and those tagged 2 moved as one body. The undoped stacks' and crystalline oxides' values were calculated beforehand in our DFT code, with the same PAW files. A threshold shift is the vacuum step of a blank, which is the same stack with a layer of HfO₂, less this stack's. The learned potential is poor for open 4f shells, so it melted Y in place of Ho, and only the DFT relaxation tells the two apart. There Ho is trivalent, with its 4f electrons held in the core, so their levels are left out of the gap.", "check_against_measurements": "This method missed its check: for six elements, differences between mean shifts were 0.32 V off, where 0.25 was allowed and predicting no change gives 0.44. That supports a large change's direction, and not its size. The other quantities are unchecked. No measured shift was compared for Ho. Measured with Ti alone, in other stacks: about +0.25 V for 1 nm of its oxide (Maeng et al., Applied Physics Letters 96, 082905, 2010).", "limits": "There is no silicon channel, gate metal or fixed charge, and the layer was put at the interface by hand. The potentials have no explicit long-range electrostatics. PET-MAD's energies favour large dipoles more than r²SCAN's do, so it probably exaggerates differences between layers. The slab's free faces can set its gap. The melt's height is fixed by an assumed volume for each oxide, which the added thickness mostly repeats.", "note": "This is one small glass. Its step scatters from glass to glass by 0.6 to 1.2 V, depending on the layer, so only the mean of many is a prediction. A state's shares are as our DFT code divides it among the atoms, and another division would give other shares.", "caution": "Some of these results are doubtful; see the notes after them.", "zero_of_the_shifts": "The blank only adds HfO₂ to HfO₂, which should shift nothing, yet its vacuum step lies 0.26 ± 0.05 V from that of the stack with no layer, for an unknown cause. So the zero of these shifts is unsure by about that much, and those from the blank were mostly more negative than the measured ones. This layer's mean shift is negative from the blank and positive from the stack with no layer, so the calculation doesn't show which way it moves a threshold.", "threshold_shift_of_all_cells_V": {"mean": -0.212, "standard_error": 0.063, "cells": 127, "mean_from_the_stack_with_no_layer": 0.057}, "r2SCAN": {"vacuum_step_hafnia_less_silica_eV": -0.893, "slab_gap_eV": 3.189, "highest_filled_state_shares": {"O": 0.95, "Si": 0.0, "Hf": 0.05, "Ho": 0.0, "Ti": 0.0}, "lowest_empty_state_shares": {"O": 0.18, "Si": 0.0, "Hf": 0.01, "Ho": 0.01, "Ti": 0.8}, "threshold_shift_V": -0.729, "largest_force_left_eV_per_angstrom": 0.088, "dopants": {"Ho": {"effective_coordination_number": 4.4, "oxygen_bond_angstrom": 2.206, "share_of_its_oxygens_on_Si": 0.3, "share_of_its_oxygens_on_Hf": 0.4}, "Ti": {"effective_coordination_number": 4.19, "oxygen_bond_angstrom": 1.855, "share_of_its_oxygens_on_Si": 0.32, "share_of_its_oxygens_on_Hf": 0.37}}, "Si_O_Si_bridges": 44, "oxygens_on_one_Si": 8, "O_O_bonds": 0}, "structure_from_the_learned_potentials": {"cell_angstrom": [10.5, 10.5, 29.0], "elements": "O Si O Si O O O Si Si Si Si O O O O O O O Si O O O O O O O O Si Si O O O Si Si Si Si O O O O O Si O Si Si O O Si O O O Si Si Si O O Si O O O O O O O O O O Si Si O O Si O O O O Hf O Hf O Hf O O O O O O O Hf O O O O Hf O Hf Hf Hf Hf Hf O O O O O O O O Hf Hf O O O O O O O O Hf Hf O O Hf O Hf O O Hf O Hf O Hf O O Hf O Hf O Hf Hf O Hf O O O O O Ho Ho O O Ti Ti O Ti Ti O O O Ti Ti O O O O O O", "tags": "11100011011101111000110011011101001011001111000111100000000100000100000112211211111112122112122122112222121111211122211212222222211211212212112211111111111111111111111", "positions_angstrom": [[5.355, 3.807, 12.325], [4.053, 2.766, 12.206], [7.029, 1.866, 10.464], [8.991, 2.382, 6.438], [5.299, 9.043, 7.338], [9.316, 6.219, 5.353], [9.748, 1.472, 15.197], [7.129, 0.828, 11.759], [4.609, 7.704, 7.921], [1.552, 3.921, 11.369], [8.166, 5.353, 13.988], [1.992, 0.407, 10.763], [9.418, 9.768, 7.7], [10.321, 10.488, 11.992], [6.904, 5.645, 9.742], [8.979, 6.681, 14.576], [4.286, 5.165, 9.645], [3.86, 3.095, 8.226], [1.38, 1.75, 6.798], [6.755, 5.609, 5.345], [2.834, 3.882, 12.352], [4.909, 7.631, 9.501], [10.026, 8.776, 5.352], [5.055, 3.831, 6.086], [5.265, 4.218, 18.016], [9.214, 0.888, 9.61], [8.08, 2.36, 7.792], [5.427, 6.206, 10.104], [9.772, 5.812, 11.562], [6.595, 5.84, 13.786], [10.437, 7.407, 7.55], [7.997, 1.675, 12.861], [5.292, 5.45, 6.019], [2.692, 6.386, 6.37], [2.87, 1.154, 9.591], [8.342, 5.941, 8.978], [5.248, 6.383, 11.697], [9.53, 5.538, 9.975], [0.071, 2.704, 6.711], [8.96, 0.892, 5.734], [1.934, 4.121, 9.801], [1.097, 0.992, 12.009], [8.683, 5.044, 12.48], [9.429, 10.177, 10.677], [9.948, 10.167, 6.202], [8.339, 5.241, 7.538], [8.464, 3.611, 5.52], [7.738, 1.381, 9.067], [7.948, 9.968, 11.282], [6.966, 6.566, 16.2], [5.798, 0.258, 12.402], [4.161, 2.634, 6.704], [5.199, 0.071, 7.853], [8.218, 5.172, 5.919], [0.951, 0.298, 6.199], [2.693, 2.35, 6.032], [10.4, 7.28, 5.919], [2.547, 5.174, 7.463], [3.906, 0.121, 8.831], [10.17, 8.924, 9.947], [8.208, 7.57, 8.819], [5.4, 6.366, 7.386], [3.919, 6.022, 5.335], [6.625, 0.3, 8.56], [1.715, 1.569, 8.361], [0.734, 2.531, 11.591], [4.995, 1.237, 6.727], [9.597, 8.398, 8.55], [3.162, 4.442, 8.79], [3.12, 7.67, 7.264], [1.366, 6.71, 5.518], [5.298, 5.318, 12.892], [6.678, 1.437, 15.314], [1.795, 9.741, 23.66], [1.796, 6.243, 23.665], [8.07, 9.716, 19.838], [3.93, 4.475, 19.538], [1.793, 2.74, 23.661], [6.653, 9.845, 18.421], [0.033, 6.27, 19.977], [3.954, 0.986, 19.552], [0.112, 4.535, 18.059], [2.615, 4.448, 17.872], [5.316, 6.145, 19.914], [5.347, 2.698, 20.031], [4.2, 4.493, 21.651], [8.086, 2.757, 19.88], [9.449, 4.499, 21.65], [2.946, 7.992, 23.236], [5.342, 9.774, 20.029], [0.108, 9.79, 19.95], [9.453, 7.991, 21.651], [1.533, 0.935, 13.575], [2.942, 0.991, 23.233], [6.72, 0.994, 21.848], [1.327, 6.243, 18.231], [0.36, 9.741, 22.131], [5.61, 6.243, 22.135], [4.038, 8.003, 19.47], [9.266, 8.044, 19.477], [9.446, 0.998, 21.648], [1.475, 4.493, 21.846], [9.486, 9.745, 23.599], [9.484, 2.745, 23.601], [1.725, 6.339, 16.133], [9.488, 6.243, 23.607], [5.347, 0.953, 18.056], [1.496, 9.93, 16.119], [1.413, 9.827, 18.299], [9.177, 4.545, 19.475], [6.724, 4.494, 21.845], [2.806, 2.776, 19.787], [8.205, 3.993, 14.82], [1.177, 8.061, 14.194], [4.196, 0.992, 21.651], [7.047, 6.242, 23.664], [4.237, 9.744, 23.609], [2.596, 1.018, 18.05], [6.652, 2.661, 18.451], [8.191, 0.993, 23.233], [2.697, 8.169, 17.733], [4.237, 6.24, 23.604], [8.196, 7.992, 23.235], [1.48, 7.992, 21.845], [2.942, 4.49, 23.235], [7.044, 2.745, 23.662], [6.727, 7.991, 21.847], [5.606, 2.744, 22.135], [7.046, 9.741, 23.662], [9.26, 1.03, 19.52], [7.85, 1.039, 18.031], [5.608, 9.742, 22.136], [8.046, 6.427, 19.297], [5.607, 8.057, 18.165], [0.357, 2.743, 22.132], [0.194, 7.992, 18.043], [8.194, 4.493, 23.234], [1.471, 0.992, 21.844], [1.388, 2.726, 18.277], [0.359, 6.244, 22.135], [0.094, 2.744, 19.945], [6.401, 5.976, 18.071], [4.202, 7.998, 21.654], [4.234, 2.742, 23.603], [6.341, 8.747, 15.142], [2.851, 9.688, 19.763], [4.227, 5.667, 14.081], [2.954, 4.627, 15.709], [5.154, 0.201, 14.361], [2.81, 6.297, 19.615], [0.117, 1.035, 17.981], [7.942, 8.169, 15.74], [8.128, 2.134, 14.593], [9.035, 9.22, 14.627], [5.26, 6.991, 15.258], [0.969, 1.13, 15.323], [4.514, 6.165, 16.592], [4.052, 1.901, 13.546], [3.763, 2.124, 10.689], [2.239, 8.172, 15.75], [10.01, 8.085, 13.661], [7.742, 4.348, 17.974], [3.869, 8.406, 15.03], [8.154, 8.691, 17.464], [1.697, 2.675, 16.038], [9.719, 7.362, 11.994], [0.722, 5.197, 11.884]]}, "structure_after_r2SCAN": {"cell_angstrom": [10.5, 10.5, 29.0], "elements": "O Si O Si O O O Si Si Si Si O O O O O O O Si O O O O O O O O Si Si O O O Si Si Si Si O O O O O Si O Si Si O O Si O O O Si Si Si O O Si O O O O O O O O O O Si Si O O Si O O O O Hf O Hf O Hf O O O O O O O Hf O O O O Hf O Hf Hf Hf Hf Hf O O O O O O O O Hf Hf O O O O O O O O Hf Hf O O Hf O Hf O O Hf O Hf O Hf O O Hf O Hf O Hf Hf O Hf O O O O O Ho Ho O O Ti Ti O Ti Ti O O O Ti Ti O O O O O O", "tags": "11100011011101111000110011011101001011001111000111100000000100000100000112211211111112122112122122112222121111211122211212222222211211212212112211111111111111111111111", "positions_angstrom": [[5.305, 3.786, 12.226], [4.016, 2.733, 12.194], [6.993, 1.87, 10.432], [8.991, 2.382, 6.438], [5.299, 9.043, 7.338], [9.316, 6.219, 5.353], [9.727, 1.354, 15.032], [7.058, 0.781, 11.682], [4.609, 7.704, 7.921], [1.528, 3.88, 11.35], [8.147, 5.212, 13.927], [1.967, 0.339, 10.719], [9.418, 9.768, 7.7], [10.268, 10.502, 11.965], [6.906, 5.648, 9.734], [9.003, 6.513, 14.51], [4.288, 5.172, 9.631], [3.86, 3.095, 8.226], [1.38, 1.75, 6.798], [6.755, 5.609, 5.345], [2.774, 3.815, 12.379], [4.911, 7.64, 9.495], [10.026, 8.776, 5.352], [5.055, 3.831, 6.086], [5.225, 4.226, 17.804], [9.198, 0.89, 9.605], [8.08, 2.36, 7.792], [5.431, 6.211, 10.084], [9.726, 5.705, 11.52], [6.592, 5.727, 13.719], [10.437, 7.407, 7.55], [7.949, 1.594, 12.782], [5.292, 5.45, 6.019], [2.692, 6.386, 6.37], [2.847, 1.124, 9.582], [8.342, 5.941, 8.978], [5.268, 6.398, 11.672], [9.53, 5.457, 9.929], [0.071, 2.704, 6.711], [8.96, 0.892, 5.734], [1.938, 4.132, 9.801], [1.069, 0.955, 11.942], [8.65, 4.895, 12.413], [9.388, 10.166, 10.661], [9.948, 10.167, 6.202], [8.339, 5.241, 7.538], [8.464, 3.611, 5.52], [7.729, 1.386, 9.057], [7.891, 9.928, 11.205], [6.932, 6.544, 16.048], [5.708, 0.211, 12.273], [4.161, 2.634, 6.704], [5.199, 0.071, 7.853], [8.218, 5.172, 5.919], [0.951, 0.298, 6.199], [2.693, 2.35, 6.032], [10.4, 7.28, 5.919], [2.547, 5.174, 7.463], [3.906, 0.121, 8.831], [10.16, 8.921, 9.948], [8.208, 7.57, 8.819], [5.4, 6.366, 7.386], [3.919, 6.022, 5.335], [6.625, 0.3, 8.56], [1.715, 1.569, 8.361], [0.71, 2.488, 11.505], [4.995, 1.237, 6.727], [9.597, 8.398, 8.55], [3.162, 4.442, 8.79], [3.12, 7.67, 7.264], [1.366, 6.71, 5.518], [5.287, 5.283, 12.816], [6.637, 1.253, 15.19], [1.727, 9.754, 23.438], [1.728, 6.256, 23.442], [8.014, 9.729, 19.627], [3.878, 4.478, 19.322], [1.725, 2.754, 23.438], [6.608, 9.862, 18.208], [-0.016, 6.278, 19.755], [3.905, 0.997, 19.327], [0.068, 4.541, 17.842], [2.571, 4.456, 17.668], [5.259, 6.161, 19.7], [5.287, 2.712, 19.812], [4.132, 4.506, 21.428], [8.031, 2.758, 19.674], [9.382, 4.512, 21.427], [2.878, 8.005, 23.014], [5.289, 9.791, 19.8], [0.051, 9.797, 19.725], [9.385, 8.004, 21.429], [1.58, 0.91, 13.477], [2.874, 1.005, 23.011], [6.653, 1.007, 21.625], [1.28, 6.242, 18.031], [0.292, 9.754, 21.908], [5.543, 6.256, 21.913], [3.99, 8.016, 19.254], [9.218, 8.057, 19.261], [9.378, 1.011, 21.426], [1.407, 4.506, 21.624], [9.418, 9.758, 23.376], [9.416, 2.759, 23.378], [1.691, 6.328, 15.941], [9.42, 6.256, 23.384], [5.307, 0.97, 17.845], [1.476, 9.885, 15.925], [1.373, 9.825, 18.096], [9.138, 4.548, 19.263], [6.657, 4.508, 21.622], [2.748, 2.782, 19.568], [8.148, 3.861, 14.773], [1.257, 7.994, 13.977], [4.128, 1.006, 21.428], [6.979, 6.256, 23.441], [4.169, 9.757, 23.386], [2.559, 1.022, 17.816], [6.613, 2.673, 18.253], [8.124, 1.007, 23.01], [2.672, 8.166, 17.533], [4.169, 6.254, 23.382], [8.128, 8.005, 23.012], [1.412, 8.006, 21.622], [2.874, 4.504, 23.012], [6.976, 2.758, 23.439], [6.659, 8.005, 21.624], [5.539, 2.757, 21.912], [6.978, 9.755, 23.439], [9.213, 1.036, 19.298], [7.819, 1.052, 17.812], [5.54, 9.755, 21.913], [8.001, 6.434, 19.116], [5.57, 8.072, 17.953], [0.289, 2.756, 21.909], [0.161, 7.997, 17.826], [8.126, 4.507, 23.012], [1.403, 1.005, 21.622], [1.339, 2.738, 18.067], [0.291, 6.257, 21.912], [0.034, 2.757, 19.717], [6.368, 5.978, 17.911], [4.134, 8.012, 21.431], [4.166, 2.756, 23.38], [6.372, 8.71, 14.942], [2.797, 9.697, 19.552], [4.198, 5.662, 13.968], [2.904, 4.62, 15.535], [5.077, 0.096, 14.235], [2.764, 6.305, 19.403], [0.086, 1.033, 17.756], [7.939, 8.114, 15.585], [8.081, 2.001, 14.516], [9.113, 9.082, 14.498], [5.245, 6.981, 15.121], [0.958, 1.109, 15.203], [4.449, 6.189, 16.438], [4.084, 1.894, 13.542], [3.701, 2.104, 10.682], [2.254, 8.157, 15.568], [10.048, 7.885, 13.587], [7.707, 4.359, 17.782], [3.898, 8.441, 14.874], [8.125, 8.68, 17.29], [1.628, 2.705, 15.853], [9.627, 7.26, 11.916], [0.685, 5.138, 11.884]]}, "notes_on_the_results": {"known_limit": "Where our DFT code holds a lanthanide's 4f shell in the core, it uses pslibrary's PAW files with an added f projector. That projector was set by agreement with VASP, so a repeat in VASP isn't wholly independent. "}, "run_times": ["melt and quench of 2 cells with the learned potential PET-MAD, 64 runs (167 atoms): 1,998 to 6,622 s each on 4 vCPUs (AMD EPYC, Intel Xeon).", "r²SCAN relaxation in our DFT code, 128 runs (167 atoms): 124 to 1,223 s each on 16 vCPUs (AMD EPYC, Intel Xeon).", "HSE06 single point in our DFT code, 4 runs (167 atoms): 518 to 1,206 s each on 16 vCPUs (AMD EPYC, Intel Xeon)."]}